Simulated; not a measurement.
{"formula": "K2AlF5·H2O", "space_group": "Cmcm", "property": "doping limits", "method": {"name": "r²SCAN supercells of the charged native defects, at one k-point, corrected for their size, and set against HSE06's band edges", "program": "VASP 6.6.1, with our DFT code for the band edges and the permittivity, and pydefect 0.10.1 for the correction", "known_error": "Where two crystals' limits differed by 0.75 eV or more, the one with the lower value had reached the higher measured carrier density in 26 of 26 p-type pairs, mostly against three oxides, and 36 of 47 n-type ones, and in wide gaps the limits can be too hopeful by 0.7 eV or more."}, "notes": ["A limit is the Fermi level at which the first of these native defects costs nothing, and says nothing of whether a dopant dissolves or is shallow. The growth may be as rich in F as the element is at 0 K, and isn't limited by the hot gas.", "The remaining notes are on the crystal's structure and ground state.", "The gap in r²SCAN is typically 20 to 30% too narrow, by our tests."], "values": {"host_band_gap_eV": 8.35, "p_type_limit_above_valence_band_eV": null, "n_type_limit_below_conduction_band_eV": null, "growth_for_these_limits": "the best for each doping", "are_only_lower_bounds": true}, "structure": {"cell": {"a": 9.045, "b": 7.992, "c": 7.489}, "sites": [["K", "8g", 0.2161, 0.2809, 0.25], ["Al", "4a", 0, 0, 0], ["O", "4c", 0, 0.5315, 0.25], ["H", "8f", 0, 0.3938, 0.6474], ["F", "4c", 0, 0.0016, 0.25], ["F", "8e", 0.1967, 0, 0], ["F", "8f", 0, 0.2238, 0.5]], "relaxed_in": "r²SCAN", "starting_structure": "a measured one from the Crystallography Open Database"}, "ground_state": {"method": "r²SCAN", "program": "our DFT code", "energy_above_hull_meV_per_atom": 0, "magnetic_order": "none"}, "notes_on_the_results": {"notes": ["The limits are from vacancies of K, Al, O, H and F; interstitial K, Al, O, H and F; the antisites F on O, F on K, F on Al, F on H, O on K, O on Al, O on H, K on F, K on O, Al on F, Al on O, Al on K, H on O, O on F and H on Al. Net charges are in brackets, with any spin. With its electrons paired, each is taken at its usual charges, or, if it has none, at growing charges of both signs, up to one that is too great for it, and beyond 4 only as far as its ions' full charges lead. Unpaired electrons are tried where one of those states has a level for them. A listed state needn't be the defect's stable one anywhere in the gap, and at a high charge may include carriers that the host traps beside it. The supercell has 88 atoms, and its images lie 11.0 Å apart. There, at one mean-value k-point, away from Γ, VASP relaxed 163 defect structures with PBEsol, and then, with r²SCAN, each defect's best at each charge that it held. A relaxation stops, often at its first step in the second functional, once it is predicted to gain under 4 meV more in the first or 8 meV in the second, and that gain is counted. One that runs out of steps may have up to 50 meV left. The size correction (after Kumagai and Oba) uses a static permittivity of 5.5 to 6.1 by axis.", "Aligned by the mean electrostatic potential, HSE06's valence-band top lies 0.98 eV below r²SCAN's, and its conduction-band bottom 0.27 eV above r²SCAN's, whose gap is 7.11 eV with the supercell's settings. HSE06 can make a gap this wide too narrow, and both limits too hopeful. In our tests the limits were up to 0.7 eV too hopeful in main-group oxides and nitrides, and the gaps fell shortest in salts, while those of titanates and a tantalate were about right. The chemical potentials are bounded by the crystal's competing phases, calculated in our DFT code with r²SCAN at 0 K, and by H₂ and O₂ at 1000 K and 1 bar, with free energies from CODATA and the NIST-JANAF tables. Any lower form of its own formula is ignored.", "p-type limit: not settled, since a calculation gave no energy for the O vacancy (2+), interstitial F (+) and interstitial Al (3+), which might pin first. The structures that did settle put it at 2.40 eV or more, counted from the valence-band top into the gap. With the Fermi level at that value, interstitial H (+) costs nothing. This is with chemical potentials, counted from the elements at 0 K, of −3.78 eV for K, −8.42 eV for Al, −1.10 eV for O, −1.02 eV for H and −2.46 eV for F, in equilibrium with O₂ gas at 1000 K and 1 bar, solid K₂AlF₅ (structure by analogy), solid KHF₂ from the Materials Project and solid KH₃F₄ from the Materials Project. The limit depends on how stable solid K₂AlF₅ really is, for which only a predicted structure was used.", "In that growth, with the Fermi level at the valence-band top, the formation energies, in the order in which the donors would pin it, are −2.40 eV for interstitial H (+), −2.13 eV for F on O (+), −1.81 eV for the F vacancy (+), −2.37 eV for K on F (2+), −2.35 eV for Al on K (2+), −4.09 eV for Al on F (4+), −0.73 eV for interstitial K (+), 0.97 eV for Al on F (3+, spin 1/2), 0.44 eV for K on O (+), 0.62 eV for H on O (+), 0.94 eV for O on H (+, spin 1), 3.42 eV for Al on O (2+, spin 1/2), 4.07 eV for Al on F (2+), 3.25 eV for Al on K (+, spin 1/2), 3.79 eV for K on F (+, spin 1/2), 6.71 eV for Al on O (+) and 10.48 eV for Al on F (+, spin 1/2). For a lower form of interstitial K (+), a lower form of K on F (2+), a lower form of Al on F (4+) and Al on O (3+) there is only a rough estimate from PBEsol, by which each would pin the Fermi level later. Interstitial H (+) has 1 O at 1.01 Å, and one O atom has moved 0.8 Å towards it.", "n-type limit: not settled, since a calculation gave no energy for the F vacancy (−), which might pin first. The structures that did settle put it at 3.16 eV or more, counted from the conduction-band bottom into the gap. With the Fermi level at that value, the K vacancy (−) and O on F (−) cost nothing. This is with chemical potentials, counted from the elements at 0 K, of −2.86 eV for K, −6.15 eV for Al, −1.72 eV for O, −0.71 eV for H and −3.27 eV for F, in equilibrium with H₂ gas at 1000 K and 1 bar, solid K₂AlF₅ (structure by analogy) and solid K₃AlF₆ from the Materials Project.", "In that growth, with the Fermi level at the conduction-band bottom, the formation energies, in the order in which the acceptors would pin it, are −3.16 eV for the K vacancy (−), −3.16 eV for O on F (−), −7.82 eV for the Al vacancy (3−), −5.17 eV for H on Al (2−), −4.47 eV for F on K (2−), −2.00 eV for the H vacancy (−), −1.84 eV for interstitial F (−), −3.09 eV for interstitial O (2−), −3.99 eV for F on Al (3−, spin 1/2), −3.19 eV for O on Al (3−), 0.38 eV for interstitial O (−, spin 1/2), 0.42 eV for interstitial H (−), 1.05 eV for O on Al (2−, spin 1/2), 0.57 eV for O on H (−), 1.30 eV for F on Al (2−), 1.21 eV for O on K (−), 13.60 eV for Al on F (3−, spin 1/2), 12.18 eV for Al on F (2−, spin 1), 6.80 eV for O on Al (−), 8.37 eV for F on Al (−, spin 1/2) and 12.21 eV for Al on F (−, spin 1/2). Where a defect costs more at a greater charge, by these energies it never takes that charge with the Fermi level in the gap. For F on Al (4−), F on H (2−), O on K (3−), O on K (2−), a lower form of O on Al (−), O on Al (5−), O on Al (4−), K on F (2−), K on F (4−), a lower form of Al on F (2−, spin 1), Al on F (4−), Al on O (−) and Al on O (3−) there is only a rough estimate from PBEsol, by which each would pin the Fermi level later. Around the K vacancy (−), its 10 nearest F (at first 2.68 to 3.18 Å away) move by up to 0.2 Å outwards, its 2 nearest O (at first 2.80 to 3.25 Å away) move about 0.1 Å outwards, and its 2 nearest H (at first 3.02 Å away) move about 0.1 Å inwards.", "F on K (4+), F on K (3+), F on Al (4+), F on H (4+), O on Al (+), K on F (4+), K on F (3+), K on O (2+), Al on K (3+), the Al vacancy (2−) and H on Al (−) are left out, since each doesn't hold that charge here, and takes electrons from the valence band or from distant atoms. F on K (4−), F on K (3−), F on H (4−), O on H (3−), O on H (2−) and K on O (−) are left out, since each doesn't hold that charge here, and gives electrons to the conduction band or to distant atoms. F on K (2+), F on Al (2+), F on Al (3+), F on H (2+), F on H (3+), O on K (+), O on K (3+), O on H (3+), O on H (2+), K on O (3+), Al on O (5+) and F on K (−) are left out, since each gave no energy, so a limit may in truth lie deeper in the gap. Whether a defect holds a charge was tested only in PBEsol or r²SCAN, so a state that is left out might be held with the Fermi level between r²SCAN's band edge and HSE06's. One of the runs for each of F on Al (4+), O on Al (+), K on F (4+) and Al on O (3+) gave no usable energy, so a cheaper form may have been missed. A hole or an electron in a wide orbital that is made of a band's own states is taken to move with that band's edge from r²SCAN to HSE06. The formation energies above include that change, which is 0.98 eV for F on Al (−, spin 1/2)."]}, "run_times": {"this_property": ["Our DFT code, r²SCAN single point (22 atoms, 36 k-points): 26 s on 4 vCPUs (Intel Xeon).", "Our DFT code, HSE06 single point (22 atoms, 3×3×3 k-mesh): 17 s on 16 vCPUs (AMD EPYC).", "Our DFT code, r²SCAN single point with band energies (22 atoms, 64 k-points, bands at 4 k-points): 22 s on 4 vCPUs (Intel Xeon).", "Our DFT code, r²SCAN DFPT Γ-point phonons, permittivity and Born charges with their ground state (22 atoms, 36 k-points, further k-points of its own for the field's response): 30 s on 16 vCPUs (AMD EPYC).", "pydefect, finite-size charge corrections, 175 runs: 1 to 4 s each on 4 vCPUs, summing to 6.9 min.", "Our DFT code, r²SCAN DFPT permittivity and Born charges with their ground state (22 atoms, 36 k-points, further k-points of its own for the field's response): 14 s on 16 vCPUs (AMD EPYC).", "Our DFT code, RPA@r²SCAN dielectric matrix at one q-point with its ground state (22 atoms, 2 k-points, 1,129 empty bands, 150 eV screening cutoff): 28 s on 16 vCPUs (Intel Xeon).", "Our DFT code, DD-RSH-CAM single point (22 atoms, 3×3×3 k-mesh): 53 s on 16 vCPUs (Intel Xeon).", "Its runs, timed or not, include those on the perfect crystal, and any on an element, but not those behind its hull of competing phases."]}}